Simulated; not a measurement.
{"material": "amorphous Ge₀.₅Ta₀.₅O₁.₃₇N₀.₅₉ on 4H-SiC", "family": "amorphous insulators on GaN and silicon carbide", "design": {"channel": "4H-SiC", "host": "Ta", "guest": "Ge", "share": 0.5, "nitrogen": 0.3}, "what": "band alignment of amorphous Ge₀.₅Ta₀.₅O₁.₃₇N₀.₅₉ on 4H-SiC(0001)", "method": "The line-up is the mean of 10 stacks in r²SCAN, and the insulator's edges are the median of 6 vibrating cells in dielectric-dependent PBE0. All were quenched with the learned potential PET-MAD. The channel's edges are HSE06's, with spin–orbit coupling. The code is our DFT code, but for the channel's lattice and spin–orbit shift and the permittivity, which are VASP's. The interfaces are abrupt, with no interlayer. A stack has a gap if r²SCAN gives it over 0.3 eV at its one k-point. The others are averaged in, and the barriers are unsound if they are the majority. The optical permittivity is from r²SCAN in VASP.", "check_against_measurements": {"summary": "Barriers for holes were compared with 18 photoemission values from three groups, mostly of simple oxides on GaN. A change of insulator within one group's values was 0.63 eV off, against 1.03 eV for predicting no change, but among the metal oxides alone it was hardly better than predicting no change. Barriers for electrons failed the same check (1.6 eV off, no better than no change), and oxynitrides, the interface's own dipole and the other properties are unchecked.", "properties": {"barrier for holes": {"bar": "missed, with an error in a change of 0.63 eV, where 0.5 was allowed and predicting no change gives 1.03", "least_change_taken_as_resolved": "0.65 eV"}}, "failed": {"barrier for electrons": "an error in a change of 1.63 eV, against a bar of 0.50 and 1.60 for predicting no change"}}, "known_limit": "Against 12 measured cases on GaN and SiC, ten of this method's conduction edges were within about 0.8 eV, as often high as low. MgO's was about 3 eV too low, and that of an oxide of Al and Ti 1.5 eV too high. So a change in the barrier for electrons between insulators was no better than predicting none.", "caveats": ["By our own rule, a cell is partly crystallised if its cations' strongest Bragg peak is over half a perfect crystal's. Glassy ones have 0.15 to 0.4 of it, and some lie between.", "The hybrid's gaps of these glasses can miss those of real films by about 2 eV either way. Silica's is 9.9 eV against a measured 8.9 (Afanas'ev and Stesmans, 2000), and MgO's barriers on GaN are 2.3 eV for holes and 0.1 for electrons, against a measured 1.2 and 2.8 (Supardan and colleagues, 2019)."], "percent_of_stacks_with_a_gap": 70.0, "channel_gap_ev": 3.137, "values": {"electron_barrier_ev": 0.197, "hole_barrier_ev": 1.223, "insulator_gap_ev": 4.557, "density_g_cm3": 5.952, "optical_permittivity": 4.068}, "standard_errors_of_sampling": {"electron_barrier_ev": 0.12, "hole_barrier_ev": 0.108, "insulator_gap_ev": 0.067, "density_g_cm3": 0.104, "optical_permittivity": 0.06}, "partly_crystallised_but_counted_with_the_rest": {"stacks": "0 of 10", "cells_of_the_glass": "0 of 6"}, "definitions": "The barrier for holes is the channel's valence edge less the insulator's, and that for electrons is the insulator's conduction edge less the channel's. By our own rule, the glass's valence edge passes over one filled level for every 20 anions, which in oxides usually puts it 0.2 to 0.7 eV under the highest, and with nitrogen can put it further. Its conduction edge passes over up to as many empty levels that are spread over fewer than ten atoms.", "run_times": ["r²SCAN and HSE06 on the channel's crystal in our DFT code (8 atoms): 8 s on 16 vCPUs (Intel Xeon).", "melt, quench and vibrations of the glass with PET-MAD, 6 runs (107 atoms): 2,219 to 2,381 s each on 4 vCPUs (AMD EPYC).", "r²SCAN relaxation of the glass in our DFT code, 6 runs (107 atoms): 186 to 744 s each on 16 vCPUs (AMD EPYC, Intel Xeon).", "levels of the glass in our DFT code, once with HSE06 and twice with dielectric-dependent PBE0, 6 runs (107 atoms): 331 to 685 s each on 16 vCPUs (AMD EPYC, Intel Xeon).", "melt and quench of the insulator on the channel with PET-MAD, 10 runs (279 atoms): 1,032 to 4,275 s each on 16 vCPUs (AMD EPYC, Intel Xeon).", "r²SCAN relaxation of the stack in our DFT code, 10 runs (375 atoms): 176 to 463 s each on 16 vCPUs (AMD EPYC, Intel Xeon)."]}